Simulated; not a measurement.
{"formula": "Ba2Fe2Si2C", "space_group": "C2/m", "property": "magnetic ground state among collinear orders", "method": {"name": "r²SCAN", "program": "dft", "known_error": "On metals of V to Ni other than oxides and halides in our tests, it told rightly whether a magnet has a net moment or is an antiferromagnet in 82 of 96, made strong magnets' net moments 14% too large on average, and gave moments to 13 of 22 that have no magnetic order. Its competing phases and elements may have used any of our builds. Put on one zero, their energies agreed within 0.13 meV per atom in nine of ten, but about one magnetic run in fifty ended in another state."}, "notes": ["The moments are spins alone, and a site's is that within a sphere whose radius is about 0.4 of its atom's shortest bond.", "r²SCAN puts the magnetic metals Cr, Fe and Co too low in energy beside many of their compounds, so one that has been made can seem unstable, most of all where that element is among its competing phases.", "Plain r²SCAN's moments in the antiferromagnetic metals that we tested were about right where the measured ones are large, but 1 to 2 μB too high where those are about 2 μB or less. Plain r²SCAN also gives moments, small or large, to many metals that have no magnetic order."], "caution": "Some of these results are doubtful; see the notes after them.", "structure": {"cell": {"a": 11.505, "b": 4.146, "c": 7.723, "beta": 124.62}, "sites": [["Ba", "4i", 0.4435, 0, 0.6866], ["Fe", "4i", 0.1763, 0, 0.0657], ["Si", "4i", 0.2156, 0, 0.8029], ["C", "2a", 0, 0, 0]], "relaxed_in": "r²SCAN", "starting_structure": "a calculated one from the Alexandria database"}, "values": {"magnetic_order": "antiferromagnetic", "kind_of_order_is_decided_in_this_method": true, "net_moment_μB_per_formula_unit": 0.0, "site_moments_μB": {"Fe": [1.61, -1.61]}, "list_of_orders": [{"order": "the ground state's order (spins opposed in all of the Fe–Fe pairs at 3.19 Å, all at 3.58 Å and all at 6.26 Å)", "energy_meV_per_magnetic_atom": -181}, {"order": "spins opposed in half of the Fe–Fe pairs at 3.19 Å, all at 3.58 Å and half at 6.26 Å", "energy_meV_per_magnetic_atom": -134}, {"order": "spins opposed in none of the Fe–Fe pairs at 3.19 Å, all at 3.58 Å and all at 6.26 Å", "energy_meV_per_magnetic_atom": -114}, {"order": "spins opposed in none of the Fe–Fe pairs at 3.19 Å, all at 3.58 Å and none at 6.26 Å", "energy_meV_per_magnetic_atom": -110}, {"order": "parallel spins", "energy_meV_per_magnetic_atom": 0}]}, "ground_state": {"method": "r²SCAN", "program": "dft", "energy_above_hull_meV_per_atom": 158}, "notes_on_the_results": {"notes": ["By their coarse meshes of k-points, the list's energies can be several meV off.", "Spins are opposed in all of the Fe–Fe pairs at 3.19 Å and in all at 3.58 Å. The spins form alternating (1 0 −1) layers, 1.7 to 2.1 Å apart.", "This is the lowest state found from 25 collinear starts. The list's distances and energies, per Fe, are from rougher runs with fewer k-points, on one structure close to the final one. With the two compared states relaxed and with the full k-points, this state lies 167 meV per Fe below parallel spins. The list leaves out further states, from −90 up."]}}